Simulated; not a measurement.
{"formula": "MnHfO4", "space_group": "P2/c", "property": "effective masses", "method": {"name": "r²SCAN+U without spin–orbit coupling or phonons, as the bare bands' conductivity masses, averaged over each edge's carriers at 300 K", "program": "The DFT code and BoltzTraP2 26.3.1"}, "notes": ["A carrier's mass is the harmonic mean over directions.", "The distance to the next band is the least at one k-point, among the states within 0.1 eV of the edge.", "The moments are held in their order, which a real crystal may have lost at 300 K. Another order, even of nearly the same energy, can halve or double a heavy mass.", "These masses can depend strongly on the U, and with the same U two codes differed by a quarter in one of our tests. Real carriers in such a crystal may hop as small polarons, which are left out.", "The remaining notes are on the crystal's structure and ground state.", "In our tests on oxides, the gap in r²SCAN with a U missed measured ones by 0.5 eV on average, and was about as often too wide as too narrow.", "r²SCAN+U can choose the wrong magnetic order, or give one to a crystal that really has none."], "caution": "Some of these results are doubtful; see the notes after them.", "structure": {"cell": {"a": 4.744, "b": 5.22, "c": 5.016, "beta": 97.87}, "sites": [["Mn", "2e", 0, 0.1629, 0.25], ["Hf", "2f", 0.5, 0.7132, 0.25], ["O", "4g", 0.23, 0.0826, 0.9757], ["O", "4g", 0.259, 0.4033, 0.4015]], "relaxed_in": "r²SCAN+U (U = 1.7 eV on Mn)", "starting_structure": "a calculated one from the Alexandria database"}, "values": {"electron_mass_mₑ": 2.2, "electron_masses_by_direction_mₑ": {"at 4° from [10−1]": 1.4, "at 7° from [101]": 2.3, "along b": 4.6}, "electron_density_of_states_mass_mₑ": 4.9, "effective_density_of_conduction_states_at_300_K_per_cm3": 2.7e+20, "distance_to_the_next_conduction_band_of_its_spin_eV": 0.0, "hole_mass_mₑ": 3.8, "hole_masses_by_direction_mₑ": {"at 7° from c": 1.7, "along b": 7.8, "at 7° from the normal to the bc plane": 11}, "hole_density_of_states_mass_mₑ": 5.3, "effective_density_of_valence_states_at_300_K_per_cm3": 3.1e+20, "distance_to_the_next_valence_band_of_its_spin_eV": 0.03}, "ground_state": {"method": "r²SCAN+U", "program": "dft", "energy_above_hull_meV_per_atom": 50, "magnetic_order": "antiferromagnetic"}, "notes_on_the_results": {"notes": ["The magnetic cell is twice as large as the crystal's primitive cell. That folds the bands, so the next band can be the same one, brought from another wavevector."], "on_the_method": {"known_error": "We have no test on magnets or on bands as narrow as its holes', whose masses depend strongly on the functional and the U, and whose real carriers often hop as small polarons."}}, "run_times": {"this_property": ["r²SCAN+U single point with band energies, 6 runs (24 atoms, 168 k-points, spin-polarised): from 21 s (bands at 2 k-points) to 80 s (bands at 302 k-points) on 16 vCPUs (AMD EPYC), summing to 5.9 min.", "BoltzTraP2, band interpolation and Boltzmann transport (24 atoms, 18 bands, 595 irreducible k-points): 14 s on 4 vCPUs (AMD EPYC).", "Together these used 96 vCPU-minutes."]}}